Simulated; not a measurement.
{"formula": "Bi2O3", "space_group": "P2_1/c", "property": "point defect", "of": {"defect": "interstitial O"}, "method": {"name": "DD-RSH-CAM supercell at one k-point, with the atoms held where r²SCAN left them after a search in PBEsol, and corrected for its size", "program": "VASP 6.6.1, with our DFT code for the band gap and the permittivities, and pydefect 0.10.1 for the correction"}, "notes": ["Charges from 0 to −2 were calculated, in a supercell of 80 atoms whose images lie 11.9 Å apart. There, at one mean-value k-point, away from Γ, VASP relaxed eleven defect structures with PBEsol, and then, with r²SCAN, the best at each charge that the defect held. A relaxation stops, often at its first step in the second functional, once it is predicted to gain under 4 meV more in the first or 8 meV in the second, and that gain is counted. One that runs out of steps may have up to 50 meV left. The size correction (after Kumagai and Oba) uses a static permittivity of 22 to 86 by axis.", "Only its likeliest places were calculated, so a lower one may have been missed. Only the nearest neighbours are listed, so longer bonds may be left out.", "In our tests on nine oxides of Zn, Cd or main-group metals, DD-RSH-CAM's gap was always wider than the measured one, by 0.7 eV on average. So this gap may be too wide, and levels may lie nearer one edge or both than is given.", "The remaining notes are on the crystal's structure and ground state.", "With spin–orbit coupling a gap in r²SCAN is usually too narrow, so it needn't be nearer the real one than the gap without."], "caution": "Some of these results are doubtful; see the notes after them.", "values": {"host_band_gap_eV": 3.9, "stable_charges": null, "transition_levels": [{"charges": "0/-2", "above_valence_band_eV": null, "below_conduction_band_eV": null}]}, "structure": {"cell": {"a": 9.309, "b": 7.342, "c": 10.114, "beta": 102.54}, "sites": [["Bi", "4e", 0.073, 0.1275, 0.1643], ["Bi", "4e", 0.2103, 0.5943, 0.0732], ["Bi", "4e", 0.2909, 0.1152, 0.9335], ["Bi", "4e", 0.4149, 0.5958, 0.8189], ["O", "4e", 0.0712, 0.1324, 0.825], ["O", "4e", 0.2163, 0.5614, 0.5748], ["O", "4e", 0.2217, 0.0466, 0.3434], ["O", "4e", 0.2683, 0.1966, 0.6136], ["O", "4e", 0.3068, 0.6419, 0.2838], ["O", "4e", 0.4187, 0.6481, 0.0304]], "relaxed_in": "r²SCAN", "starting_structure": "a calculated one from the Materials Project"}, "ground_state": {"method": "r²SCAN", "program": "our DFT code", "energy_above_hull_meV_per_atom": 10, "magnetic_order": "none"}, "notes_on_the_results": {"notes": ["VASP then ran DD-RSH-CAM on two of the defect's structures and on the perfect cell, with the atoms held. Those are the states that were stable in r²SCAN or might become so, and the hybrid hasn't tested any other charge. The valence-band top is the perfect cell's highest level, moved by r²SCAN's step from its k-point to the true top, and the gap of 3.9 eV is DD-RSH-CAM's by our DFT code. These values leave out spin–orbit coupling, which narrows the ground state's gap by 0.24 eV. DD-RSH-CAM's share of exact exchange falls from 100% at short range to 18% at long range, which is the inverse of the crystal's electronic permittivity, and is half way between at 0.4 Å.", "As the Fermi level rises through the gap, the defect's charge seems to go from 0 to −2. (0/−2) isn't settled: at a charge of −1, the search for a trapped hole found only one that has at most a quarter of its orbital on any one atom, and whose depth this method can't give. Such a carrier can still be a small polaron that one atom shares with its neighbours. By r²SCAN or r²SCAN+rVV10, with the self-interaction taken out, most that we examined had over two thirds of their orbital on seven atoms. Whatever that state's energy, the charges 0 and −2 cross 1.49 eV above the valence-band top and 2.41 eV below the conduction-band bottom. The charge of 0 may not be stable at all, since the state at a charge of −1 may lie lower. No positive state was found to be stable in the gap.", "Counting from the valence-band top, the study from r²SCAN's energies, in HSE06's gap of 3.3 eV, has (0/−2) unsettled at 1.08 eV.", "At a charge of −2, it has 4 Bi at 2.17 to 2.53 Å and 1 O at 2.62 Å. At a charge of 0, it has 3 Bi at 2.10 to 2.54 Å.", "At a charge of 0, DD-RSH-CAM leaves a force of 0.9 eV/Å, net of any in the perfect cell, on an atom, so that state might gain up to some tenths of an eV by relaxing.", "No run was made at a positive charge, since the search stops where PBEsol shows no level of the defect's own for more holes, so such a state isn't ruled out.", "The remaining notes are on the crystal's structure and ground state.", "The crystal lies 10 meV per atom above another structure of this formula, a measured one (COD 1526458) in space group P2_1/c too but with its atoms arranged differently.", "The ground state's band edges weren't searched for again with spin–orbit coupling, so its gap with that may be too wide.", "Without spin–orbit coupling, a wide gap in r²SCAN of an oxide of Bi is typically within about 10% of the measured edge of absorption."], "on_the_method": {"known_error": "This sort of defect wasn't checked systematically, but donors' levels deeper than 0.1 eV were 0.4 eV from measured ones on average, and anion vacancies' 0.2 eV."}}, "run_times": {"this_property": ["Our DFT code, r²SCAN DFPT permittivity and Born charges with their ground state (40 atoms, 24 k-points, further k-points of its own for the field's response): 85 s on 16 vCPUs (AMD EPYC).", "Our DFT code, RPA@r²SCAN dielectric matrix at one q-point with its ground state (40 atoms, 2 k-points, 2,815 empty bands, 100 eV screening cutoff): 4.5 min on 16 vCPUs (AMD EPYC).", "Our DFT code, DD-RSH-CAM single point (40 atoms, 18 k-points): 4.1 min on 32 vCPUs (AMD EPYC).", "Our DFT code, DD-RSH-CAM's screened stand-in single point with band energies (40 atoms, 18 k-points, bands at 3 k-points): 6.3 min on 32 vCPUs (AMD EPYC).", "Our DFT code, r²SCAN single point, 2 runs (40 atoms): 8 s (18 k-points) and 15 s (60 k-points) on 16 vCPUs (AMD EPYC).", "Our DFT code, HSE06 single point with band energies (40 atoms, 18 k-points, bands at 3 k-points): 5.5 min on 32 vCPUs (AMD EPYC).", "Our DFT code, r²SCAN single point with band energies (40 atoms, 36 k-points, bands at 4 k-points): 13 s on 16 vCPUs (AMD EPYC).", "Our DFT code, r²SCAN DFPT Γ-point phonons, permittivity and Born charges with their ground state (40 atoms, 24 k-points, further k-points of its own for the field's response): 4.1 min on 16 vCPUs (AMD EPYC).", "Our DFT code, r²SCAN DFPT Γ-point phonons with their ground state (40 atoms, 90 k-points): 15 min on 16 vCPUs (AMD EPYC).", "pydefect, finite-size charge corrections, 17 runs: 2 to 6 s each on 4 vCPUs (AMD EPYC), summing to 51 s.", "Its runs, timed or not, include those on the perfect crystal, and the semilocal search for the defect's structures."]}}